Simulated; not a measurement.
{"formula": "In2SnBr2Cl2", "space_group": "C2/m", "property": "Mössbauer parameters", "of": {"nucleus": "119Sn"}, "method": {"name": "r²SCAN+rVV10", "program": "dft", "known_error": "In our tests its isomer shifts missed 27 measured ones by 0.12 mm/s on average, and its splittings were typically a quarter off, and too large for tin(II)."}, "notes": ["The parameters are for atoms at rest. Velocities are for the γ ray of 23.87 keV. The splitting has the sign of eQVzz, for the excited level's tabulated quadrupole moment Q of −132 mb (Stone, IAEA, INDC(NDS)-0833, 2021).", "The isomer shift is against CaSnO₃ or SnO₂, from the density at the nucleus by a straight line that is fitted to the measured shifts of 27 sites. How well it ranks similar crystals hasn't been tested.", "Spin–orbit coupling is left out, which can move the gradients at and beside In and Sn. In our tests it moved some heavy elements' by next to nothing, and Bi's in Bi₂Se₃ by over half.", "The remaining notes are on the crystal's structure and ground state.", "The gap of a halide in r²SCAN+rVV10 is typically 25 to 35% too narrow, by our tests."], "values": {"sites": {"Sn": {"isomer_shift_mm_per_s": 4.27, "quadrupole_splitting_mm_per_s": -0.3, "Vzz_1e21_V_per_m2": 3.35, "asymmetry": 0.73, "Vzz_axis": "at 49° to its shortest bond (to Cl)"}}}, "structure": {"cell": {"a": 15.827, "b": 4.252, "c": 7.237, "beta": 114.39}, "sites": [["In", "4i", 0.142, 0, 0.6145], ["Sn", "2a", 0, 0, 0], ["Br", "4i", 0.2041, 0, 0.2202], ["Cl", "4i", 0.4923, 0, 0.2514]], "relaxed_in": "r²SCAN+rVV10", "starting_structure": "a calculated one from the Alexandria database"}, "ground_state": {"method": "r²SCAN+rVV10", "program": "dft", "energy_above_hull_meV_per_atom": 76, "magnetic_order": "none"}, "notes_on_the_results": {"notes": ["By Löwdin's projections, Sn's valence shell holds 1.93 s and 1.39 p electrons, of which the p orbital along the axis of Vzz holds 0.43 electrons, and the two across it 0.48 each on average. These counts move charge from anions to cations, so they compare only between sites with like neighbours, and to about 0.03 electron. In our tests an imbalance of under 0.2 electron followed the gradient poorly. In a few test crystals an s electron was worth about +3.6 mm/s of shift, and a p electron −0.4."]}, "run_times": {"this_property": ["r²SCAN+rVV10 single point with electric field gradients (7 atoms, 200 k-points): 32 s on 4 vCPUs (Intel Xeon).", "r²SCAN+rVV10 single point (7 atoms, 200 k-points): 26 s on 4 vCPUs (Intel Xeon).", "Together these used 3.9 vCPU-minutes."]}}